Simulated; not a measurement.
{"formula": "La2Ag3Zn4Al", "space_group": "P-4m2", "property": "plasma frequency and Fermi velocity", "method": {"name": "r²SCAN", "program": "The DFT code and BoltzTraP2 26.3.1", "known_error": "In our tests on 28 metals, its plasma frequencies missed the measured ones by 13% in the median and were mostly too high, most of all in the magnets Fe and FeSn, at 1.7 and 2.6 times the measured."}, "notes": ["BoltzTraP2 interpolated the bands from 654 irreducible k-points. The sums over the Fermi surface are at 300 K, without spin–orbit coupling. The plasma frequency is Drude's, unscreened. All electrons are taken to have one mean free path λ, which isn't calculated. Correlations that make electrons heavier are left out."], "values": {"plasma_frequency_eV": 4.26, "rms_fermi_velocity_1e5_m_per_s": 4.59, "resistivity_times_mean_free_path_1e-16_ohm_m2": 13.2, "lowest_plasma_frequency_eV": 3.04, "highest_plasma_frequency_eV": 4.76, "resistivity_times_mean_free_path_along_best_axis_1e-16_ohm_m2": 10.6, "resistivity_times_mean_free_path_along_worst_axis_1e-16_ohm_m2": 25.3}, "structure": {"cell": {"a": 4.336, "c": 11.051}, "sites": [["La", "2g", 0, 0.5, 0.2475], ["Ag", "1a", 0, 0, 0], ["Ag", "2g", 0, 0.5, 0.6338], ["Zn", "1c", 0.5, 0.5, 0.5], ["Zn", "1d", 0, 0, 0.5], ["Zn", "2g", 0, 0.5, 0.8684], ["Al", "1b", 0.5, 0.5, 0]], "relaxed_in": "r²SCAN", "starting_structure": "a calculated one from the Alexandria database"}, "ground_state": {"method": "r²SCAN", "program": "dft", "energy_above_hull_meV_per_atom": 61, "magnetic_order": "none"}, "notes_on_the_results": {"notes": ["The plasma frequency is 4.76 eV in the ab plane and 3.04 along c, with a root mean square of 4.26. On their own k-mesh, these sums have 0.69 states per eV and atom at the Fermi level.", "The resistivity times λ is 10.6 × 10⁻¹⁶ Ω m² in the ab plane and 25.3 along c, with a harmonic mean of 13.2."]}, "run_times": {"this_property": ["r²SCAN single point with band energies (10 atoms, 256 k-points, bands at 50 k-points): 31 s on 4 vCPUs (AMD EPYC).", "r²SCAN single point with band energies, 6 runs (10 atoms, 256 k-points): from 12 s (bands at 105 k-points) to 33 s (bands at 654 k-points) on 16 vCPUs (AMD EPYC), summing to 2.5 min.", "BoltzTraP2, band interpolation and Boltzmann transport, 4 runs (10 atoms, 8 bands): from 4 s (50 irreducible k-points) to 9 s (252 irreducible k-points) on 4 vCPUs (AMD EPYC), summing to 25 s.", "Together these used 44 vCPU-minutes."]}}